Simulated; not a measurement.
{"material": "amorphous Si₈₃Al₁₇ oxynitride with 56% N", "family": "silicate glasses and oxynitrides", "design": {"base": "Si", "second": "Al", "second_percent": 17, "third": null, "third_percent": 0, "fourth": null, "fourth_percent": 0, "nitrogen": 56}, "nominal_atomic_percent": {"Al": 6.81, "N": 33.56, "O": 26.37, "Si": 33.25}, "method": "One cell of this glass, which learned potentials quenched from the melt and DFT then relaxed. One cell's values scatter about the glass's. Springs kept the hot anions from pairing. So fast a quench leaves more disorder than a real glass has, and the composition may really crystallise or unmix. VASP then calculated the cells in r²SCAN+rVV10 at one k-point, without spin. A cell counts as relaxed if no force is over 0.15 eV/Å. A learned potential proposes how the ions follow a strain or a field, and directions in which it slides are pinned. That can leave one cell's modulus a fifth too high. The moduli are Voigt's averages, an upper bound. Neighbours are counted within 1.32 times the cation's usual distance to its three nearest anions, and their means are over the cations. The mean bond length averages each kind of bond's median. The formation energy is from the elements' crystals and molecules, whose runs had their own cutoff and k-meshes, with no correction. The electrons' responses are plain r²SCAN's. The spectrum is of independent electrons on a finer mesh, with the empty bands raised by HSE06's shift. Tauc's line is fitted where α is 30,000 to 200,000 per cm, and no gap is given where it ends well below the cells' lowest transitions. The index is at 633 nm, from ε∞ in a finite field, with that spectrum's dispersion.", "check_against_measurements": {"summary": "Against measurements on dense films and bulk glasses of oxides and oxynitrides, this method's mean error, and its root-mean-square error in a change, were: density 1% low and 5% (45 cases); Young's modulus 18% low and 21% (29 cases); index 1% high and 3% (34 cases); dielectric constant κ 3% low and 37% (76 cases); Tauc gap 13% low and 23% (31 cases, and 1 with no value). Over amorphous materials of all sorts, they were 1% high and 2% for 50 bond lengths, and 1% high and 13% for 53 coordination numbers. No formation energy or thermal conductivity was compared.", "properties": {"density": {"bar": "met", "least_change_taken_as_resolved": "12%"}, "Young's modulus": {"bar": "missed, with an error in a change of 21% (23% among films), against a bar of 11% and 64% for predicting no change", "least_change_taken_as_resolved": "26%"}, "refractive index": {"bar": "missed, with an error in a change of 4.1% among films, against a bar of 3.5% and 19% for predicting no change", "least_change_taken_as_resolved": "7%"}, "dielectric constant κ": {"bar": "missed, with an error in a change of 37% (45% among films), against a bar of 15% and 90% for predicting no change", "least_change_taken_as_resolved": "45%"}, "Tauc gap": {"bar": "missed, with an error in a change of 23%, against a bar of 9% and 39% for predicting no change", "least_change_taken_as_resolved": "26%"}, "mean bond length": {"bar": "missed, with an error in a change of 2.7% among films, against a bar of 2% and 22% for predicting no change", "least_change_taken_as_resolved": "4%"}, "mean coordination number": {"bar": "missed, with an error in a change of 13% (15% among films), against a bar of 10% and 69% for predicting no change", "least_change_taken_as_resolved": "17%"}}}, "atoms_in_the_cell": {"Al": 7, "N": 35, "O": 26, "Si": 34}, "density_g_per_cm3": 2.843, "youngs_modulus_gpa": 183.109, "mean_coordination": 3.951, "mean_bond_length_angstrom": 1.719, "formation_energy_ev_per_atom": -1.82, "static_dielectric_constant": 7.108, "refractive_index": 1.831, "tauc_gap_ev": 4.858, "bulk_modulus_gpa": 126.281, "shear_modulus_gpa": 72.759, "electronic_dielectric_constant": 3.277, "hse06_gap_between_levels_at_gamma_ev": 4.528, "failures": [], "structure_from_the_learned_potential": {"cubic_cell_side_angstrom": 10.624, "positions_angstrom": {"Al": [[4.797, 3.087, 1.265], [9.109, 8.022, 2.293], [5.663, 10.041, 10.583], [1.391, 7.678, 9.022], [3.578, 7.308, 6.381], [3.478, 9.658, 7.975], [9.448, 9.956, 4.272]], "N": [[0.88, 1.15, 6.698], [2.785, 1.013, 4.312], [1.964, 5.355, 6.415], [4.101, 6.522, 2.732], [0.469, 7.064, 4.783], [4.317, 4.273, 10.583], [0.22, 6.734, 7.923], [5.784, 2.223, 4.009], [2.934, 8.648, 5.2], [0.575, 7.708, 0.045], [4.345, 5.958, 5.49], [7.171, 3.669, 6.134], [6.895, 3.488, 9.367], [5.642, 1.862, 7.454], [6.892, 0.565, 2.228], [1.698, 9.368, 8.284], [8.301, 9.105, 0.974], [6.742, 0.821, 9.878], [6.243, 8.546, 9.773], [3.84, 0.223, 6.586], [2.119, 4.774, 4.088], [9.05, 1.322, 0.437], [0.593, 3.795, 8.131], [2.032, 5.11, 1.21], [2.344, 5.925, 9.09], [8.745, 7.188, 9.503], [4.998, 9.307, 1.514], [8.303, 7.938, 6.711], [4.196, 7.958, 7.928], [10.155, 4.864, 10.343], [10.065, 4.305, 5.101], [8.816, 5.123, 7.645], [4.127, 3.19, 5.488], [0.558, 9.948, 4.847], [3.946, 7.133, 0.063]], "O": [[4.591, 10.507, 9.134], [2.496, 8.664, 1.806], [0.673, 1.156, 9.084], [5.975, 4.852, 3.913], [8.562, 8.351, 3.958], [6.526, 3.072, 1.511], [8.453, 10.464, 5.585], [0.097, 8.601, 2.513], [0.919, 2.588, 0.508], [8.392, 2.756, 3.462], [10.468, 3.974, 2.395], [5.975, 6.107, 9.349], [5.14, 4.336, 7.866], [9.361, 0.157, 2.787], [4.962, 10.152, 4.077], [9.107, 6.522, 1.476], [9.059, 2.581, 8.879], [0.774, 10.445, 0.685], [6.243, 7.52, 4.471], [8.114, 5.918, 5.081], [3.789, 3.59, 2.69], [9.603, 9.999, 7.943], [0.261, 1.96, 4.107], [6.885, 10.087, 7.566], [2.905, 2.474, 7.854], [4.351, 1.342, 2.147]], "Si": [[1.152, 0.927, 4.978], [7.752, 8.251, 10.28], [8.597, 4.677, 5.991], [7.009, 2.194, 2.804], [8.395, 0.097, 1.524], [7.772, 7.467, 5.117], [4.063, 1.903, 6.832], [1.288, 2.302, 7.89], [3.206, 4.717, 5.47], [5.9, 3.601, 4.967], [1.292, 8.452, 4.781], [7.863, 2.102, 9.968], [6.437, 3.343, 7.666], [3.116, 5.574, 10.512], [2.934, 5.134, 2.666], [5.207, 6.305, 4.094], [5.03, 7.435, 9.321], [0.567, 4.138, 0.953], [5.549, 4.566, 9.459], [9.947, 3.226, 3.739], [0.147, 1.203, 0.124], [9.156, 6.838, 7.849], [1.283, 5.374, 7.949], [9.675, 4.104, 8.807], [3.637, 10.234, 5.031], [0.538, 10.487, 7.857], [4.013, 2.176, 3.726], [8.317, 9.67, 6.956], [3.938, 7.927, 1.568], [0.814, 5.477, 5.029], [5.323, 10.564, 2.557], [5.986, 0.513, 8.386], [0.99, 8.863, 1.213], [9.899, 6.567, 0.055]]}}, "structure_relaxed_by_dft": {"cubic_cell_side_angstrom": 10.619, "positions_angstrom": {"Al": [[4.794, 3.076, 1.242], [9.098, 8.019, 2.299], [5.654, 10.061, 10.589], [1.385, 7.66, 9.002], [3.788, 7.445, 6.312], [3.478, 9.686, 7.984], [9.468, 9.93, 4.277]], "N": [[0.875, 1.15, 6.706], [2.781, 1.036, 4.3], [1.86, 5.104, 6.399], [4.103, 6.515, 2.708], [0.516, 7.044, 4.834], [4.314, 4.279, 10.568], [0.223, 6.712, 7.903], [5.772, 2.242, 3.978], [2.983, 8.675, 5.168], [0.569, 7.687, 0.042], [4.291, 5.963, 5.481], [7.169, 3.654, 6.123], [6.893, 3.5, 9.364], [5.639, 1.869, 7.461], [6.889, 0.565, 2.219], [1.705, 9.355, 8.282], [8.323, 9.11, 0.972], [6.728, 0.833, 9.89], [6.247, 8.548, 9.806], [3.833, 0.248, 6.586], [2.113, 4.78, 4.05], [9.045, 1.329, 0.45], [0.582, 3.774, 8.219], [2.022, 5.109, 1.176], [2.369, 5.945, 9.04], [8.739, 7.185, 9.492], [4.994, 9.305, 1.523], [8.294, 7.932, 6.717], [4.267, 8.014, 7.909], [10.121, 4.851, 10.359], [10.022, 4.296, 5.067], [8.808, 5.105, 7.64], [4.126, 3.194, 5.48], [0.588, 9.932, 4.846], [3.945, 7.143, 0.048]], "O": [[4.585, 10.518, 9.141], [2.491, 8.653, 1.795], [0.668, 1.144, 9.095], [5.958, 4.856, 3.92], [8.55, 8.335, 3.966], [6.53, 3.067, 1.474], [8.482, 10.453, 5.59], [0.096, 8.571, 2.527], [0.929, 2.578, 0.512], [8.377, 2.75, 3.439], [10.468, 3.967, 2.393], [5.97, 6.114, 9.329], [5.138, 4.341, 7.846], [9.36, 0.143, 2.802], [4.988, 10.191, 4.092], [9.057, 6.53, 1.469], [9.032, 2.559, 8.868], [0.767, 10.428, 0.693], [6.203, 7.517, 4.51], [8.09, 5.919, 5.09], [3.786, 3.595, 2.665], [9.606, 9.981, 7.96], [0.241, 1.951, 4.114], [6.897, 10.093, 7.578], [2.9, 2.47, 7.88], [4.356, 1.349, 2.128]], "Si": [[1.149, 0.93, 4.98], [7.758, 8.249, 10.286], [8.583, 4.667, 5.984], [6.997, 2.198, 2.78], [8.399, 0.099, 1.536], [7.751, 7.465, 5.129], [4.06, 1.927, 6.845], [1.276, 2.305, 7.904], [3.168, 4.706, 5.463], [5.893, 3.593, 4.964], [1.329, 8.437, 4.811], [7.847, 2.109, 9.982], [6.443, 3.347, 7.662], [3.114, 5.582, 10.478], [2.923, 5.132, 2.633], [5.178, 6.295, 4.085], [5.044, 7.453, 9.317], [0.562, 4.13, 0.945], [5.545, 4.573, 9.444], [9.924, 3.217, 3.727], [0.144, 1.197, 0.135], [9.153, 6.816, 7.845], [1.282, 5.341, 7.938], [9.644, 4.088, 8.825], [3.647, 10.275, 5.024], [0.543, 10.477, 7.865], [4.006, 2.188, 3.707], [8.322, 9.664, 6.964], [3.938, 7.928, 1.558], [0.803, 5.426, 5.023], [5.326, 10.565, 2.557], [5.989, 0.525, 8.393], [0.979, 8.843, 1.215], [9.88, 6.556, 0.059]]}}, "run_times": ["melt and quench on the learned potential PET-MAD-S 1.6 (with VASP's single points, to correct its pressure), 6 runs (97 to 102 atoms): 4,495 to 7,331 s each on 4 vCPUs (AMD EPYC, Intel Xeon).", "r²SCAN+rVV10 relaxation in VASP, 6 runs (97 to 102 atoms): 162 to 518 s each on 16 vCPUs (AMD EPYC, Intel Xeon).", "r²SCAN response to a field in VASP, 4 runs (100 to 102 atoms): 447 to 640 s each on 16 vCPUs (AMD EPYC, Intel Xeon).", "r²SCAN+rVV10 force constants in VASP, 4 runs (100 to 102 atoms): 309 to 667 s each on 16 vCPUs (AMD EPYC, Intel Xeon).", "r²SCAN+rVV10 elastic constants in VASP, 6 runs (97 to 102 atoms): 384 to 663 s each on 16 vCPUs (AMD EPYC, Intel Xeon).", "HSE06 levels in VASP, 4 runs (100 to 102 atoms): 64 to 114 s each on 16 vCPUs (AMD EPYC).", "r²SCAN optical spectrum in VASP, 4 runs (100 to 102 atoms): 347 to 605 s each on 16 vCPUs (AMD EPYC, Intel Xeon)."]}